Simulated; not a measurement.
{"formula": "TiFePt14", "space_group": "P4/mmm", "property": "magnetic ground state among collinear orders", "method": {"name": "r²SCAN", "program": "dft", "known_error": "On metals of V to Ni other than oxides and halides in our tests, it told rightly whether a magnet has a net moment or is an antiferromagnet in 82 of 96, made strong magnets' net moments 14% too large on average, and gave moments to 13 of 22 that have no magnetic order. Its competing phases and elements may have used any of our builds. Put on one zero, their energies agreed within 0.13 meV per atom in nine of ten, but about one magnetic run in fifty ended in another state."}, "notes": ["The moments are spins alone, and a site's is that within a sphere whose radius is about 0.4 of its atom's shortest bond.", "A label such as Pt1 counts that element's sites, in the structure's order.", "The values with spin–orbit coupling rest on a further run, with no atom moved and the spins started along c. All the others leave it out.", "Moments that are too large can reverse the polarisation's sign, as they do in iron.", "r²SCAN puts the magnetic metals Cr, Fe and Co too low in energy beside many of their compounds, so one that has been made can seem unstable, most of all where that element is among its competing phases.", "In our tests r²SCAN made most magnetic metals' net moments too large, a few by over half. A weak moment can be several times too large, and even a large one may not be real."], "caution": "Some of these results are doubtful; see the notes after them.", "structure": {"cell": {"a": 5.532, "c": 7.886}, "sites": [["Ti", "1a", 0, 0, 0], ["Fe", "1c", 0.5, 0.5, 0], ["Pt", "1b", 0, 0, 0.5], ["Pt", "1d", 0.5, 0.5, 0.5], ["Pt", "2e", 0, 0.5, 0.5], ["Pt", "2f", 0, 0.5, 0], ["Pt", "8r", 0.2499, 0.2499, 0.2411]], "relaxed_in": "r²SCAN", "starting_structure": "a calculated one from the Alexandria database"}, "values": {"magnetic_order": "ferromagnetic", "kind_of_order_is_decided_in_this_method": false, "net_moment_μB_per_formula_unit": 5.57, "magnetisation_T": 0.27, "site_moments_μB": {"Ti": -0.04, "Fe": 3.56, "Pt1": 0.04, "Pt2": 0.06, "Pt3": 0.13, "Pt4": 0.23, "Pt5": 0.18}, "spin_polarisation_at_fermi_level_percent": -2, "with_spin_orbit": {"sizes_of_spin_moments_μB": {"Fe": 3.54, "Pt": {"from": 0.03, "to": 0.23}}, "net_spin_moment_μB_per_formula_unit": 5.5}, "without_it_on_the_same_k_points": {"sizes_of_spin_moments_μB": {"Fe": 3.56, "Pt": {"from": 0.06, "to": 0.27}}, "net_spin_moment_μB_per_formula_unit": 6.0}, "list_of_orders": [{"order": "parallel spins", "energy_meV_per_magnetic_atom": 0}, {"order": "spins opposed in all of the Fe–Fe pairs at 5.54 Å and all at 7.87 Å", "energy_meV_per_magnetic_atom": 2.4}, {"order": "spins opposed in all of the Fe–Fe pairs at 5.54 Å and none at 7.87 Å", "energy_meV_per_magnetic_atom": 9.8}, {"order": "spins opposed in 1/4 of the Fe–Fe pairs at 5.54 Å and none at 7.87 Å", "energy_meV_per_magnetic_atom": 12.2}]}, "ground_state": {"method": "r²SCAN", "program": "dft", "energy_above_hull_meV_per_atom": 37}, "notes_on_the_results": {"notes": ["By their coarse meshes of k-points, the list's energies can be several meV off.", "The polarisation is averaged over about 0.1 eV, and is negative since it favours the minority spin.", "The magnetic order is undecided, since the lowest states are too close to rank with confidence. One of them has opposed spins and no net moment, and the values are for another.", "No state is clearly lower than this one, of those found from eight collinear starts. The list's distances and energies, per Fe, are from rougher runs with fewer k-points, on the structure relaxed from parallel spins. With the two compared states relaxed and with the full k-points, the best other state lies 0.2 meV per Fe lower. That is so slight that parallel spins are shown by convention. The list leaves out further states, from +13.9 up."]}}